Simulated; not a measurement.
{"material": "amorphous Si₅₆N₄₄ at 2.608 g/cm³", "family": "covalent amorphous films", "design": {"base": "Si", "second": "N", "second_percent": 44, "third": null, "third_percent": 0, "fourth": null, "fourth_percent": 0, "packing": 93}, "nominal_atomic_percent": {"N": 44.0, "Si": 56.0}, "method": "One cell of this glass, which learned potentials quenched from the melt and DFT then relaxed. One cell's values scatter about the glass's. Springs hindered gas molecules from forming while it was hot, and where there is Si they also hinder any O from bonding to C or H. The density is an input. So fast a quench leaves far more dangling bonds than a real film has, and the composition may really crystallise or unmix. VASP then calculated the cells in r²SCAN+rVV10 at one k-point, without spin. A learned potential proposes how the ions follow a strain or a field, and directions in which it slides are pinned. That can leave one cell's modulus a fifth too high. The moduli are Voigt's averages, an upper bound. Neighbours are counted within 0.4 Å of the sum of their covalent radii but not across four-membered rings, and their means are over the atoms other than hydrogen. The mean bond length averages each kind of bond's median, and leaves out bonds to hydrogen. The formation energy is from the elements' crystals and molecules, with no correction. The electrons' responses are plain r²SCAN's. The spectrum is of independent electrons on a finer mesh, with the empty bands raised by HSE06's shift. The index is at 633 nm, from ε∞ in a finite field, with that spectrum's dispersion.", "check_against_measurements": {"summary": "Against measurements on deposited films, at their measured densities, this method's mean error, and its root-mean-square error in a change, were: Young's modulus 15% high and 31% (9 cases, and 4 with no value); index 31% high and 76% (10 cases, and 7 with no value); dielectric constant κ 4% low and 23% (13 cases, and 1 with no value). Over amorphous materials of all sorts, they were 1% high and 2% for 50 bond lengths, and 1% high and 13% for 53 coordination numbers. The index did no better than predicting no change. No formation energy or thermal conductivity was compared.", "properties": {"Young's modulus": {"bar": "missed, with an error in a change of 31%, against a bar of 22% and 143% for predicting no change", "least_change_taken_as_resolved": "37%"}, "dielectric constant κ": {"bar": "missed, with an error in a change of 23%, against a bar of 15% and 40% for predicting no change", "least_change_taken_as_resolved": "27%"}, "mean bond length": {"bar": "missed, with an error in a change of 2.7% among films, against a bar of 2% and 22% for predicting no change", "least_change_taken_as_resolved": "4%"}, "mean coordination number": {"bar": "missed, with an error in a change of 13% (15% among films), against a bar of 10% and 69% for predicting no change", "least_change_taken_as_resolved": "17%"}}, "failed": {"refractive index": "an error in a change of 76%, against a bar of 3.5% and 18% for predicting no change"}}, "atoms_in_the_cell": {"N": 44, "Si": 56}, "density_g_per_cm3": 2.608, "youngs_modulus_gpa": 164.789, "mean_coordination": 3.52, "mean_bond_length_angstrom": 1.912, "formation_energy_ev_per_atom": -0.687, "pressure_gpa": -2.624, "bulk_modulus_gpa": 108.407, "shear_modulus_gpa": 66.093, "hse06_gap_between_levels_at_gamma_ev": 0.887, "failures": ["It gave no response to a field. Its ε∞ was very uneven or far too large, as a level in the gap can make it, and is left out."], "structure_from_the_learned_potential": {"cubic_cell_side_angstrom": 11.17, "positions_angstrom": {"N": [[5.527, 0.809, 8.278], [7.7, 1.502, 10.471], [4.53, 3.993, 4.267], [3.078, 10.932, 7.769], [8.426, 1.628, 2.069], [2.692, 1.21, 3.627], [5.069, 1.712, 10.726], [4.156, 2.799, 1.876], [2.302, 4.883, 8.517], [0.938, 3.219, 2.069], [6.704, 3.612, 0.859], [5.674, 0.873, 3.548], [9.717, 3.357, 0.258], [4.754, 5.554, 1.547], [4.694, 10.139, 10.284], [4.509, 4.064, 7.803], [9.333, 0.113, 8.675], [3.528, 1.892, 6.137], [1.459, 7.521, 8.36], [3.868, 6.732, 7.204], [8.746, 5.135, 7.562], [10.996, 1.172, 3.626], [6.848, 5.218, 3.366], [0.697, 0.999, 8.431], [1.627, 3.412, 4.712], [7.434, 2.705, 4.578], [1.205, 0.006, 5.813], [9.825, 2.915, 8.634], [6.436, 6.319, 8.114], [6.564, 4.807, 6.138], [2.268, 6.332, 10.907], [7.279, 10.065, 9.348], [5.178, 9.032, 7.811], [10.946, 5.452, 9.39], [2.274, 0.52, 10.865], [4.209, 4.284, 10.575], [4.004, 10.433, 5.329], [11.08, 0.898, 1.01], [4.108, 11.068, 1.595], [0.825, 2.957, 10.42], [3.062, 2.202, 8.922], [6.886, 3.385, 8.72], [4.752, 7.232, 10.142], [9.994, 1.484, 6.275]], "Si": [[1.461, 4.924, 2.297], [9.886, 0.598, 2.31], [3.999, 5.917, 11.099], [8.739, 7.682, 5.223], [5.044, 3.14, 0.454], [4.177, 1.251, 2.678], [3.802, 9.63, 6.886], [1.071, 10.822, 0.634], [7.549, 6.144, 6.733], [1.461, 6.076, 9.362], [3.885, 4.394, 2.629], [6.038, 8.807, 3.266], [0.401, 8.912, 8.601], [10.103, 6.065, 7.979], [6.056, 4.604, 7.799], [3.475, 3.806, 9.133], [1.883, 8.644, 2.649], [2.493, 7.766, 6.931], [4.035, 0.322, 11.104], [0.067, 2.598, 0.757], [7.394, 1.337, 3.48], [1.661, 1.655, 9.683], [8.306, 10.079, 7.942], [5.659, 10.317, 8.897], [1.246, 6.992, 1.032], [0.928, 5.039, 4.467], [5.6, 10.64, 4.641], [10.558, 3.79, 9.897], [7.483, 6.863, 3.312], [9.193, 9.91, 0.866], [8.143, 2.604, 0.615], [8.303, 6.653, 1.103], [6.548, 5.199, 1.628], [1.369, 10.859, 7.553], [10.775, 0.414, 5.157], [4.059, 9.317, 2.024], [7.322, 11.072, 6.115], [10.268, 1.385, 7.999], [3.241, 3.484, 5.407], [3.889, 1.298, 7.731], [2.805, 0.551, 5.227], [3.301, 5.109, 7.087], [6.313, 1.883, 9.475], [7.177, 8.691, 1.159], [1.596, 7.34, 4.801], [8.414, 3.465, 7.844], [11.133, 8.827, 11.053], [10.724, 6.463, 5.638], [6.316, 4.129, 4.594], [5.076, 7.331, 8.349], [8.821, 10.292, 4.498], [5.028, 8.664, 11.148], [8.417, 11.147, 10.174], [1.238, 2.224, 3.459], [8.263, 2.047, 6.016], [9.643, 8.279, 7.458]]}}, "structure_relaxed_by_dft": {"cubic_cell_side_angstrom": 11.17, "positions_angstrom": {"N": [[5.526, 0.815, 8.28], [7.703, 1.51, 10.473], [4.525, 3.985, 4.278], [3.081, 10.928, 7.778], [8.424, 1.635, 2.059], [2.689, 1.204, 3.624], [5.067, 1.7, 10.727], [4.16, 2.8, 1.885], [2.306, 4.892, 8.51], [0.936, 3.238, 2.071], [6.699, 3.608, 0.855], [5.667, 0.857, 3.534], [9.72, 3.355, 0.25], [4.75, 5.541, 1.551], [4.69, 10.128, 10.281], [4.498, 4.07, 7.793], [9.32, 0.124, 8.658], [3.527, 1.883, 6.136], [1.449, 7.517, 8.36], [3.864, 6.732, 7.223], [8.766, 5.13, 7.521], [10.992, 1.193, 3.63], [6.829, 5.182, 3.377], [0.702, 0.996, 8.429], [1.638, 3.422, 4.706], [7.439, 2.666, 4.585], [1.204, 0.01, 5.822], [9.824, 2.924, 8.629], [6.434, 6.317, 8.081], [6.588, 4.777, 6.138], [2.279, 6.319, 10.902], [7.276, 10.079, 9.367], [5.181, 9.032, 7.813], [10.946, 5.451, 9.387], [2.276, 0.527, 10.869], [4.216, 4.284, 10.573], [4.009, 10.43, 5.339], [11.089, 0.911, 1.024], [4.092, 11.053, 1.589], [0.83, 2.961, 10.415], [3.071, 2.202, 8.923], [6.891, 3.394, 8.721], [4.782, 7.232, 10.156], [9.997, 1.494, 6.274]], "Si": [[1.432, 4.944, 2.338], [9.883, 0.587, 2.321], [4.008, 5.918, 11.106], [8.747, 7.648, 5.226], [5.039, 3.132, 0.452], [4.167, 1.239, 2.667], [3.798, 9.622, 6.896], [1.095, 10.839, 0.677], [7.553, 6.135, 6.719], [1.459, 6.076, 9.36], [3.864, 4.391, 2.64], [6.054, 8.821, 3.25], [0.371, 8.894, 8.556], [10.118, 6.06, 7.972], [6.044, 4.595, 7.794], [3.47, 3.809, 9.135], [1.848, 8.683, 2.626], [2.479, 7.754, 6.929], [4.027, 0.315, 11.095], [0.074, 2.607, 0.758], [7.371, 1.348, 3.431], [1.667, 1.655, 9.68], [8.273, 10.094, 7.937], [5.66, 10.322, 8.897], [1.248, 7.004, 1.009], [0.897, 5.032, 4.518], [5.602, 10.638, 4.652], [10.56, 3.791, 9.896], [7.439, 6.831, 3.32], [9.208, 9.936, 0.835], [8.145, 2.611, 0.606], [8.32, 6.643, 1.126], [6.543, 5.189, 1.635], [1.372, 10.84, 7.562], [10.787, 0.421, 5.155], [4.056, 9.297, 2.021], [7.314, 11.076, 6.127], [10.273, 1.39, 8.002], [3.246, 3.472, 5.418], [3.894, 1.298, 7.733], [2.805, 0.546, 5.224], [3.298, 5.111, 7.078], [6.313, 1.887, 9.476], [7.217, 8.717, 1.147], [1.616, 7.347, 4.792], [8.413, 3.472, 7.834], [11.161, 8.871, 11.026], [10.776, 6.518, 5.665], [6.313, 4.093, 4.607], [5.087, 7.334, 8.357], [8.805, 10.325, 4.494], [5.067, 8.669, 11.155], [8.428, 11.166, 10.168], [1.239, 2.231, 3.456], [8.265, 2.025, 6.034], [9.545, 8.258, 7.509]]}}, "run_times": ["melt and quenches on learned NEPs in LAMMPS, and an anneal on PET-MAD-S 1.6, 6 runs (100 atoms): 4,778 to 4,847 s each on 4 vCPUs (AMD EPYC).", "r²SCAN+rVV10 relaxation in VASP, 6 runs (100 atoms): 322 to 794 s each on 16 vCPUs (AMD EPYC, Intel Xeon).", "r²SCAN response to a field in VASP, 4 runs (100 atoms): 1,231 to 2,166 s each on 16 vCPUs (AMD EPYC).", "r²SCAN+rVV10 force constants in VASP, 4 runs (100 atoms): 595 to 684 s each on 16 vCPUs (AMD EPYC).", "r²SCAN+rVV10 elastic constants in VASP, 6 runs (100 atoms): 564 to 804 s each on 16 vCPUs (AMD EPYC, Intel Xeon).", "HSE06 levels in VASP, 4 runs (100 atoms): 92 to 144 s each on 16 vCPUs (AMD EPYC).", "r²SCAN optical spectrum in VASP, 4 runs (100 atoms): 347 to 556 s each on 16 vCPUs (AMD EPYC).", "r²SCAN response to a field in VASP (again, by damped steps, as the Born charges had missed their sum rule) (100 atoms): 2,436 s on 16 vCPUs (Intel Xeon)."]}